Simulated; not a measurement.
{"formula": "InO", "space_group": "I4/mmm", "property": "large polarons", "method": {"name": "r²SCAN, by Fröhlich's model and Feynman's solution of it, from the band masses, the Born charges and the vibrations at Γ", "program": "dft", "known_error": "In our tests on six simple semiconductors and halides, the electrons' coupling lay within 20% of the value that follows from measurements in five (listed by Devreese, arXiv:cond-mat/0004497) and was half of it in CuCl (whose measured phonon we took from memory), and holes, edges of d or f bands and compounds of Pb, Bi or Po weren't tested."}, "notes": ["Spin–orbit coupling is left out. Where an edge is made of the levels of In, other than s levels, it can change that carrier's mass severalfold, and the other values change with the mass.", "Masses are in electron masses, at the polar phonons' energy from each band edge, and α is the Fröhlich coupling. The model leaves out short-range forces, which can trap a carrier whatever its α.", "Here k is in the reciprocal vectors of the cell that is given.", "The remaining notes are on the crystal's structure and ground state.", "The gap of an oxide of Zn, Cd, In or tetravalent Sn in r²SCAN is often half the real one."], "caution": "Some of these results are doubtful; see the notes after them.", "values": {"electron_frohlich_coupling": 0.59, "electron_polaron_binding_meV": 37, "electron_polaron_mass_m_e": 0.18, "hole_frohlich_coupling": 1.29, "hole_polaron_binding_meV": 83, "hole_polaron_mass_m_e": 0.53, "mean_longitudinal_polar_phonon_meV": 63}, "structure": {"cell": {"a": 3.914, "c": 9.507}, "sites": [["In", "4e", 0, 0, 0.1458], ["O", "4d", 0, 0.5, 0.25]], "relaxed_in": "r²SCAN", "starting_structure": "a calculated one from the Alexandria database"}, "ground_state": {"method": "r²SCAN", "program": "dft", "energy_above_hull_meV_per_atom": 0, "magnetic_order": "none"}, "notes_on_the_results": {"notes": ["ε∞ is 5.25 and ε₀ is 10.2, and 1/ε∞ − 1/ε₀, as a mean over directions, is 0.0949. The longitudinal polar modes that screen most lie at about 62 meV.", "Electrons, at the zone-boundary point k = (0, 0, 1): the conductivity mass is 0.16, and α uses ⟨√m⟩² = 0.17. Summed over the polar modes, α is 0.59, and with a mean phonon of 63 meV the length √(ħ/2mω) is 18.9 Å. The polaron is bound by 37.4 meV, and its mass is 0.18. By direction and band, the masses run from about 0.084 to 0.26 or more, so one mass stands for them only roughly.", "Holes, at the zone-boundary point k = (0, 0, 1): the conductivity mass is 0.33, and α uses ⟨√m⟩² = 0.71. Summed over the polar modes, α is 1.29, and with a mean phonon of 64 meV the length √(ħ/2mω) is 9.2 Å. The polaron is bound by 83.3 meV, and its mass is 0.53. With the band's anisotropy, the coupling adds to the polaron's mass, to first order, as α = 2.42 would in a round band. By direction and band, the masses run from about 0.081 to 5.0 or more, so one mass stands for them only roughly. The band is no ellipsoid, and by a rough estimate its warping could change the polaron's mass by a tenth to a fifth.", "Each band within 0.12 eV of an edge is calculated out to 0.4 Å⁻¹ from it, and interpolated smoothly between the calculated directions. The conductivity mass is from the carriers' mean squared speed in those bands, by Boltzmann's weights. Their kT is set to two fifths of the phonons' energy, so that a parabolic band's current would be carried at that energy.", "For the coupling and the range of masses, a band is taken as a parabola in each direction, which understates α and the polaron's mass where it flattens further out. Where it doesn't reach the phonons' energy, the parabola is fitted where it comes nearest to that, and is rough. In the coupling, a split-off band counts by its Boltzmann factor at 300 K, or is left out if it's over 0.04 eV away and flat in some direction. A polaron's mass is the conductivity mass times the factor that Feynman's whole solution gives for the ellipsoid that best fits its band.", "With so narrow a calculated gap, ε∞ and a light band's mass can be far off, and the polarons' values with them."]}, "run_times": {"this_property": ["r²SCAN DFPT Γ-point phonons, permittivity and Born charges with their ground state (4 atoms, 288 k-points, 3,240-point k-mesh for the field's response in a reduced basis): 73 s on 16 vCPUs (AMD EPYC).", "r²SCAN single point with band energies (4 atoms, 128 k-points, bands at 49 k-points): 4 s on 4 vCPUs (Intel Xeon).", "Together these used 20 vCPU-minutes."]}}